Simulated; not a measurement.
{"formula": "Y5SiTe5", "space_group": "C2/m", "property": "optical response and colour of a metal", "method": {"name": "r²SCAN+rVV10", "program": "dft", "known_error": "In our tests on 21 metals, its reflectance near 633 nm missed the measured one by 4 percentage points in the median, but by 19 to 28 in copper, TiN and AuAl₂, and in an earlier test by 38 in VN."}, "notes": ["The spectrum is that of independent particles, without local fields or spin–orbit coupling. The free electrons' damping isn't calculated, but taken as 0.1 eV. The transitions between bands are smeared by 0.1 eV, and their lifetimes, which would smooth peaks and dips, are left out.", "A reflectance is a flat surface's at normal incidence, and the colour is that of its mirror reflection in daylight. They and ε are means over polarisations. The film is free-standing and has that mean ε, and the sunlight is AM1.5G. The sphere is far smaller than the wavelength, and a value for a range is a mean over photon energy. The dip is the lowest clear local minimum from 390 to 750 nm, and its place is only rough.", "The lowest plasmon is taken as the first energy at which ε₁ rises through zero with an ε₂ under 2, or under 5 if that zero is sharp. The strongest peak of energy loss can lie far higher."], "structure": {"cell": {"a": 13.628, "b": 6.086, "c": 8.569, "beta": 108.67}, "sites": [["Y", "2a", 0, 0, 0], ["Y", "4i", 0.3439, 0, 0.1594], ["Y", "4i", 0.3444, 0, 0.6831], ["Si", "2b", 0, 0.5, 0], ["Te", "2d", 0, 0.5, 0.5], ["Te", "4i", 0.1645, 0, 0.8256], ["Te", "4i", 0.1717, 0, 0.3364]], "relaxed_in": "r²SCAN+rVV10", "starting_structure": "a calculated one from the Alexandria database"}, "values": {"unscreened_plasma_energy_of_free_electrons_eV": 2.67, "least_unscreened_plasma_energy_over_polarisations_eV": 2.4, "polarisation_of_plasmon_and_onset": "in the direction in which the crystal conducts best", "lowest_plasmon_eV": 0.93, "interband_onset_eV": null, "width_of_clear_window_above_plasmon_eV": 0.3, "reflectance_percent": {"450 nm": 33, "550 nm": 29, "633 nm": 28, "650 nm": 28}, "permittivity_at_633_nm": {"ε1": 7.4, "ε2": 5.4}, "dip_in_reflectance": {"wavelength_nm": 600, "reflectance_percent": 27}, "interband_ε2": {"0.5 eV": 2.0, "0.75 eV": 1.3, "1 eV": 1.7, "1.25 eV": 2.3, "1.5 eV": 5.2, "2 eV": 5.2, "3 eV": 8.5, "5 eV": 8.3}, "colour_CIELAB": {"L*": 61, "a*": 0, "b*": -6, "C*": 6}, "sunlight_absorbed_by_an_opaque_piece_percent": 68, "daylight_through_a_10_nm_film_percent": 54, "width_of_hyperbolic_range_eV": 0.04, "absorption_of_a_small_sphere_in_water_um2_per_um3": {"400 to 700 nm": 9.4, "700 to 1350 nm": 4.1}, "mean_interband_ε2_from_800_to_2500_nm": 2.4}, "ground_state": {"method": "r²SCAN+rVV10", "program": "dft", "energy_above_hull_meV_per_atom": 0, "magnetic_order": "none"}, "notes_on_the_results": {"notes": ["The free electrons' plasma energy is 2.67 eV (3.0 along b, 2.6 at 47° from a and 2.4 at 28° from c). The plasmon is given for light polarised in the direction in which the crystal conducts best. With the transitions between bands, the lowest plasmon lies at 0.93 eV, where that polarisation's ε₁ rises through zero and ε₂, with the free electrons' part, is 1.3.", "Up to 8 eV, the mean ε₂ of the transitions between bands has local peaks of 6.8 at 1.7 eV and 9.4 at 3.4 eV. For light polarised in the direction in which the crystal conducts best, the ε₂ of the transitions between bands is already over 1 at 0.3 eV, the lowest energy that is looked at, so no onset is given. But it falls under 1 higher up. Counting only energies below 5 eV, it stays there longest from 0.56 eV, and that stretch ends at 1.23 eV. It stays under 1 from the plasmon up to 1.23 eV, which is a clear window of 0.30 eV.", "At 633 nm, depending on the polarisation, the reflectance runs from 26 to 31%, a contrast of 5 points.", "Between 0.5 and 5 eV, a small sphere of it in water absorbs with its most prominent peak at 0.82 eV, where its cross-section for each volume is 22 μm² per μm³ and ε is −3.5 + 1.8i for the polarisation that absorbs most. By 5 eV that cross-section has risen further, to 43. The sphere's plasmon needs ε₁ near −3.5 and a small ε₂.", "From 5.86 eV to 6.42 eV, ε₁ is negative for one polarisation and positive for another, and that is the widest of several such stretches. But to count as hyperbolic it has to be larger in size than ε₂ in both, and no such range is 0.05 eV wide. Within that stretch it comes nearest at 6.10 eV, where ε is −0.37 + 7.4i along c and 0.39 + 7.6i perpendicular to the bc plane."]}, "run_times": {"this_property": ["r²SCAN+rVV10 single point with independent-particle optics (11 atoms, 200 k-points, 116 empty bands, k·p interpolation between the k-points): 62 min on 16 vCPUs (AMD EPYC)."]}}